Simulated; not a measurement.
{"formula": "C12H10Br2O3", "space_group": "P-1", "property": "orbital make-up of the electronic states", "method": {"name": "r²SCAN+rVV10, with Löwdin's projections of the states", "program": "our DFT code", "known_error": "In our tests on 61 crystals, our DFT code and VASP agreed within 0.05 eV on a centre and 1 point on a share nine times in ten, but another choice of orbitals often changes a share by 10 to 60% of itself, and typically moves a centre by 0.1 eV, or by 0.3 for an early metal's d and 0.7 for a metal's p."}, "notes": ["Our DFT code projects the states on free atoms' orbitals, made orthogonal by Löwdin's method, and our own script averages over energy, so counts and shares are approximate.", "A shell's centre is the mean energy of the middle 80% of its filled states, over all its element's atoms, and its marks are the means around their 10% and 90% points. Its count includes its share of the bonds, so a formally empty shell has one too.", "Energies are from the valence-band top, and states are counted down to −12 eV. A shell may have gaps between its marks, so its centre is a mean and needn't be a level. Weight in a distant band can pull a mark far out, and the centre too.", "The shares of the highest filled and the lowest empty state are means over any states that are degenerate with them. Those within 0.3 eV can differ, since a flatter band nearby can outweigh that state.", "The rest of the states lies in shells that aren't named, such as most elements' outer s, or in no orbital, as between the atoms.", "These states are calculated without spin–orbit coupling, which would split Br 4p.", "The remaining notes are on the crystal's structure and ground state.", "In a crystal of molecules, the gap in r²SCAN+rVV10 was typically 35 to 45% narrower than by G₀W₀ in our tests."], "caution": "Some of these results are doubtful; see the notes after them.", "structure": {"cell": {"a": 6.144, "b": 8.031, "c": 11.532, "alpha": 91.06, "beta": 96.02, "gamma": 89.34}, "sites": [["C", "2i", 0.0648, 0.163, 0.3041], ["C", "2i", 0.1168, 0.8157, 0.8965], ["C", "2i", 0.1095, 0.2077, 0.1783], ["C", "2i", 0.1335, 0.3115, 0.3774], ["C", "2i", 0.1857, 0.8694, 0.7128], ["C", "2i", 0.1882, 0.3864, 0.1876], ["C", "2i", 0.1895, 0.2523, 0.8396], ["C", "2i", 0.2007, 0.9674, 0.8321], ["C", "2i", 0.2001, 0.4342, 0.3126], ["C", "2i", 0.2669, 0.6812, 0.8576], ["C", "2i", 0.305, 0.7119, 0.7478], ["C", "2i", 0.404, 0.193, 0.9026], ["H", "2i", 0.1073, 0.8333, 0.9897], ["H", "2i", 0.127, 0.3169, 0.471], ["H", "2i", 0.106, 0.3468, 0.8878], ["H", "2i", 0.1496, 0.0492, 0.3348], ["H", "2i", 0.2072, 0.2942, 0.7513], ["H", "2i", 0.236, 0.1267, 0.1469], ["H", "2i", 0.3235, 0.5758, 0.9099], ["H", "2i", 0.3917, 0.6354, 0.6894], ["H", "2i", 0.4043, 0.2024, 0.9973], ["H", "2i", 0.4529, 0.7453, 0.1242], ["O", "2i", 0.0596, 0.1043, 0.8346], ["O", "2i", 0.2314, 0.4735, 0.1082], ["O", "2i", 0.4128, 0.0203, 0.8679], ["Br", "2i", 0.3007, 0.9872, 0.5878], ["Br", "2i", 0.3011, 0.644, 0.3675]], "relaxed_in": "r²SCAN+rVV10", "starting_structure": "a measured one from the Crystallography Open Database"}, "values": {"filled_shells": {"C 2p": {"electrons_per_atom": 2.7, "centre_eV": -4.9, "lower_mark_eV": -9.1, "upper_mark_eV": -1.1}, "H 1s": {"electrons_per_atom": 0.7, "centre_eV": -5.58, "lower_mark_eV": -10.0, "upper_mark_eV": -1.9}, "O 2p": {"electrons_per_atom": 4.5, "centre_eV": -3.64, "lower_mark_eV": -8.3, "upper_mark_eV": -0.4}, "Br 4p": {"electrons_per_atom": 5.0, "centre_eV": -2.13, "lower_mark_eV": -5.4, "upper_mark_eV": -0.7}}, "shares_within_0.3_eV_of_the_valence_band_top_percent": {"O 2p": 45, "C 2p": 35, "Br 4p": 12, "H 1s": 5, "the rest": 4}, "shares_within_0.3_eV_of_the_conduction_band_bottom_percent": {"C 2p": 73, "O 2p": 18, "H 1s": 3, "Br 4p": 1, "the rest": 5}, "shares_of_the_highest_filled_state_percent": {"O 2p": 50, "C 2p": 32, "Br 4p": 9, "H 1s": 5, "the rest": 4}, "shares_of_the_lowest_empty_state_percent": {"C 2p": 72, "O 2p": 18, "H 1s": 3, "Br 4p": 1, "the rest": 6}}, "ground_state": {"method": "r²SCAN+rVV10", "program": "our DFT code", "energy_above_hull_meV_per_atom": 318, "magnetic_order": "none"}, "notes_on_the_results": {"notes": ["What a shell has below the lowest energy that is counted, as in the 2s bands of N, O and F, is left out, so its count can be short. That limit may run through a band here, so the marks and centres of H 1s may depend on it.", "The remaining notes are on the crystal's structure and ground state.", "Its volume ends 6% smaller than in the measured structure from which it began. The calculation leaves out thermal and zero-point expansion."]}, "run_times": {"this_property": ["Our DFT code, r²SCAN+rVV10 single point with density of states (54 atoms, 36 k-points, 315-point k-mesh for the density of states): 2.8 min on 16 vCPUs (Intel Xeon)."]}}